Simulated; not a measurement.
{"series": "Core levels of the products of the adsorption of C2H4 on Si(100)", "what_changes": "how the surface is ended", "about": "These values are gathered from the members' own records, and the series may have further members that aren't given here. A pair of members is compared in the methods that have both. The methods disagree on it if two put it in opposite orders, each by more than any stated margin, and it's otherwise too close to tell if one is within that margin. Signs are counted likewise. A percentage is null where the mean size is within the margin. Agreement between methods doesn't show that they're right.", "quantities": [{"quantity": "C 1s binding energy from the clean face's vacuum level, in eV", "methods_and_checks": ["Plane-wave PAW DFT in VASP 6.6.1, as the difference of total energies with and without a core hole, corrected on a surface for the hole's periodic images. Each functional takes the same structure, which r²SCAN+rVV10 in our DFT code relaxed, mostly from a learned potential's proposal. Each element's binding energies are tied to one measured line, so the functionals' agreement on their size shows little, and it's their changes between members that test them. The runs have a frozen core, and on our test molecules r²SCAN's 2p shifts of Al, Si, P and S were on average 6 to 7% larger than all-electron PySCF's, by up to 0.6 eV, and some metals' were off by as large a share or more. A small shift whose initial- and final-state parts nearly cancel can be off by a larger one. A member with unlike atoms of an element gives the sort that its note names. Unless the quantity names an element, that atom can be of another element from one member to the next, as the one that binds comes first. Outside metals each face has its own zero, its vacuum level, so a change of binding energy between faces includes that of their potentials, and spectra wouldn't show it as it stands. Members can differ in their site and coverage, and their own records have the known errors."], "members": [{"member": "Si(100)-(2×1), with one Cl on each dimer atom", "note": "1s of C in C2H4, bonded to 2 H and C, and to Si of the surface", "r²SCAN": 289.5, "HSE06": 289.57, "PBEsol": 289.52}, {"member": "Si(100)-(2×1), with one F on each dimer atom", "note": "1s of C in C2H4, bonded to 2 H and C, and to Si of the surface", "r²SCAN": 290.42, "HSE06": 290.52, "PBEsol": 290.44}, {"member": "Si(100)-(2×1), with one H on each dimer atom", "note": "1s of C in C2H5, bonded to 2 H and C, and to Si of the surface", "r²SCAN": 288.77, "HSE06": 288.78, "PBEsol": 288.83}, {"member": "Si(100)-(2×1), with one NH₂ and one H on each dimer, and every NH₂ on the same side of the row", "note": "1s of C in C2H4, bonded to 2 H and C, and to Si of the surface", "r²SCAN": 288.35, "HSE06": 288.4, "PBEsol": 288.4}, {"member": "Si(100)-(2×1), with one OH and one H on each dimer, and every OH on the same side of the row", "note": "1s of C in C2H4, bonded to 2 H and C, and to Si of the surface", "r²SCAN": 288.57, "HSE06": 288.63, "PBEsol": 288.62}], "agreement": {"margin": 0.1, "all methods": {"on_each_member's_sign": {"agree": 5, "disagree": 0}, "on_each_pair's_order": {"agree": 10, "disagree": 0}}, "HSE06 against r²SCAN": {"on_each_member's_sign": {"agree": 5, "disagree": 0}, "on_each_pair's_order": {"agree": 10, "disagree": 0}, "mean_difference": 0.058, "mean_absolute_difference_as_percent_of_the_mean_size": 0.0, "mean_absolute_difference_in_changes_between_members_as_percent_of_their_mean_size": 3.9}, "PBEsol against r²SCAN": {"on_each_member's_sign": {"agree": 5, "disagree": 0}, "on_each_pair's_order": {"agree": 10, "disagree": 0}, "mean_difference": 0.04, "mean_absolute_difference_as_percent_of_the_mean_size": 0.0, "mean_absolute_difference_in_changes_between_members_as_percent_of_their_mean_size": 2.2}}}, {"quantity": "shift from free C2H4's C bonded to 2 H and C, in eV", "methods_and_checks": ["Plane-wave PAW DFT in VASP 6.6.1, as the difference of total energies with and without a core hole, corrected on a surface for the hole's periodic images. Each functional takes the same structure, which r²SCAN+rVV10 in our DFT code relaxed, mostly from a learned potential's proposal. Each element's binding energies are tied to one measured line, so the functionals' agreement on their size shows little, and it's their changes between members that test them. The runs have a frozen core, and on our test molecules r²SCAN's 2p shifts of Al, Si, P and S were on average 6 to 7% larger than all-electron PySCF's, by up to 0.6 eV, and some metals' were off by as large a share or more. A small shift whose initial- and final-state parts nearly cancel can be off by a larger one. A member with unlike atoms of an element gives the sort that its note names. Unless the quantity names an element, that atom can be of another element from one member to the next, as the one that binds comes first. Outside metals each face has its own zero, its vacuum level, so a change of binding energy between faces includes that of their potentials, and spectra wouldn't show it as it stands. Members can differ in their site and coverage, and their own records have the known errors."], "members": [{"member": "Si(100)-(2×1), with one Cl on each dimer atom", "note": "1s of C in C2H4, bonded to 2 H and C, and to Si of the surface; counted from free C2H4's C bonded to 2 H and C", "r²SCAN": -1.33, "HSE06": -1.28, "PBEsol": -1.41}, {"member": "Si(100)-(2×1), with one F on each dimer atom", "note": "1s of C in C2H4, bonded to 2 H and C, and to Si of the surface; counted from free C2H4's C bonded to 2 H and C", "r²SCAN": -0.41, "HSE06": -0.33, "PBEsol": -0.48}, {"member": "Si(100)-(2×1), with one H on each dimer atom", "note": "1s of C in C2H5, bonded to 2 H and C, and to Si of the surface; counted from free C2H4's C bonded to 2 H and C", "r²SCAN": -2.06, "HSE06": -2.07, "PBEsol": -2.1}, {"member": "Si(100)-(2×1), with one NH₂ and one H on each dimer, and every NH₂ on the same side of the row", "note": "1s of C in C2H4, bonded to 2 H and C, and to Si of the surface; counted from free C2H4's C bonded to 2 H and C", "r²SCAN": -2.48, "HSE06": -2.45, "PBEsol": -2.53}, {"member": "Si(100)-(2×1), with one OH and one H on each dimer, and every OH on the same side of the row", "note": "1s of C in C2H4, bonded to 2 H and C, and to Si of the surface; counted from free C2H4's C bonded to 2 H and C", "r²SCAN": -2.26, "HSE06": -2.23, "PBEsol": -2.31}], "agreement": {"margin": 0.1, "all methods": {"on_each_member's_sign": {"agree": 5, "disagree": 0}, "on_each_pair's_order": {"agree": 10, "disagree": 0}}, "HSE06 against r²SCAN": {"on_each_member's_sign": {"agree": 5, "disagree": 0}, "on_each_pair's_order": {"agree": 10, "disagree": 0}, "mean_difference": 0.036, "mean_absolute_difference_as_percent_of_the_mean_size": 2.3, "mean_absolute_difference_in_changes_between_members_as_percent_of_their_mean_size": 3.9}, "PBEsol against r²SCAN": {"on_each_member's_sign": {"agree": 5, "disagree": 0}, "on_each_pair's_order": {"agree": 10, "disagree": 0}, "mean_difference": -0.058, "mean_absolute_difference_as_percent_of_the_mean_size": 3.4, "mean_absolute_difference_in_changes_between_members_as_percent_of_their_mean_size": 2.0}}}, {"quantity": "shift from the substrate's own line, of a surface atom that the species has changed, in eV", "methods_and_checks": ["Plane-wave PAW DFT in VASP 6.6.1, as the difference of total energies with and without a core hole, corrected on a surface for the hole's periodic images. Each functional takes the same structure, which r²SCAN+rVV10 in our DFT code relaxed, mostly from a learned potential's proposal. Each element's binding energies are tied to one measured line, so the functionals' agreement on their size shows little, and it's their changes between members that test them. The runs have a frozen core, and on our test molecules r²SCAN's 2p shifts of Al, Si, P and S were on average 6 to 7% larger than all-electron PySCF's, by up to 0.6 eV, and some metals' were off by as large a share or more. A small shift whose initial- and final-state parts nearly cancel can be off by a larger one. A member with unlike atoms of an element gives the sort that its note names. Unless the quantity names an element, that atom can be of another element from one member to the next, as the one that binds comes first. Outside metals each face has its own zero, its vacuum level, so a change of binding energy between faces includes that of their potentials, and spectra wouldn't show it as it stands. Members can differ in their site and coverage, and their own records have the known errors."], "members": [{"member": "Si(100)-(2×1), with one Cl on each dimer atom", "note": "2p3/2 of surface Si bonded to Cl and 2 Si, and to C of the species", "r²SCAN": 0.92, "HSE06": 0.9, "PBEsol": 0.81}, {"member": "Si(100)-(2×1), with one F on each dimer atom", "note": "2p3/2 of surface Si bonded to F and 2 Si, and to C of the species", "r²SCAN": 1.3, "HSE06": 1.27, "PBEsol": 1.16}, {"member": "Si(100)-(2×1), with one H on each dimer atom", "note": "2p3/2 of surface Si bonded to 3 Si, and to C of the species", "r²SCAN": 0.19, "HSE06": 0.19, "PBEsol": 0.17}, {"member": "Si(100)-(2×1), with one NH₂ and one H on each dimer, and every NH₂ on the same side of the row", "note": "2p3/2 of surface Si bonded to N and 2 Si, and to C of the species", "r²SCAN": 0.85, "HSE06": 0.82, "PBEsol": 0.74}, {"member": "Si(100)-(2×1), with one OH and one H on each dimer, and every OH on the same side of the row", "note": "2p3/2 of surface Si bonded to O and 2 Si, and to C of the species", "r²SCAN": 1.1, "HSE06": 1.07, "PBEsol": 0.97}], "agreement": {"margin": 0.1, "all methods": {"on_each_member's_sign": {"agree": 5, "disagree": 0}, "on_each_pair's_order": {"agree": 9, "disagree": 0, "too_close_to_tell": 1}}, "HSE06 against r²SCAN": {"on_each_member's_sign": {"agree": 5, "disagree": 0}, "on_each_pair's_order": {"agree": 9, "disagree": 0, "too_close_to_tell": 1}, "mean_difference": -0.022, "mean_absolute_difference_as_percent_of_the_mean_size": 2.5, "mean_absolute_difference_in_changes_between_members_as_percent_of_their_mean_size": 2.8}, "PBEsol against r²SCAN": {"on_each_member's_sign": {"agree": 5, "disagree": 0}, "on_each_pair's_order": {"agree": 9, "disagree": 0, "too_close_to_tell": 1}, "mean_difference": -0.102, "mean_absolute_difference_as_percent_of_the_mean_size": 11.7, "mean_absolute_difference_in_changes_between_members_as_percent_of_their_mean_size": 10.5}}}]}